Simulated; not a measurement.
{"series": "On ZnF₂(110), a reagent hands one NMe₂ to one Zn atom, and leaves with one of the surface's halogen atoms", "what_changes": "the reagent", "about": "These values are gathered from the members' own records, and the series may have further members that aren't given here. A pair of members is compared in the methods that have both. The methods disagree on it if two put it in opposite orders, each by more than any stated margin, and it's otherwise too close to tell if one is within that margin. Signs are counted likewise. A percentage is null where the mean size is within the margin. Agreement between methods doesn't show that they're right.", "quantities": [{"quantity": "the adsorption energy, in eV", "methods_and_checks": ["A model of a step in thermal atomic layer etching. Materials and reagents are varied systematically, so this pair needn't be a known or workable etch. A star marks what is bound to the surface. Each gas is the one written molecule, though some would condense or form dimers, as those of Al and Ga do strongly. Plane-wave PAW DFT on slabs in the DFT code, with no zero-point terms. A learned potential proposed the structures, r²SCAN+rVV10 converged them, and any other method is a single point on those. This sort missed our check against the temperatures at which chlorosilanes begin to exchange Cl for F on fluoride powders, which tests only an order. Over 14 cases, the path's highest point over the free reagent in r²SCAN+rVV10 put 16 of 22 like pairs (73%) in the measured order, where the mark was 75% and chance gives 50%. No other reagent or sort of surface was tested. Si(CH₃)₄, which doesn't react, lay above SiCl₄ on 5 of the 5 fluorides that have both values, where the mark was 5 of 6. No single step's measured barrier was found. RPBE has no dispersion term, so can put a state that dispersion binds, as it does a large adsorbed molecule, far too high. The methods' agreement is therefore also counted without it. A search with twice the effort and another seed led DFT to a highest saddle or a product over 0.1 eV lower in 8 of 28 repeated cases (by up to 1.19 eV), and to another sort of outcome in 3. On bare oxides alone, it found a lower one in 4 of 7. "], "members": [{"member": "Ga(NMe₂)₃", "note": "F* + Ga(NMe₂)₃ → NMe₂* + GaF(NMe₂)₂. NMe₂ is dimethylamide. The gas is bound as an adduct, by its Ga to the surface's F. Its own record lists a doubt.", "r²SCAN+rVV10": -2.94, "HSE06-D3(BJ)": -2.55, "rev-vdW-DF2": -2.41, "RPBE": -0.18}, {"member": "Si(CH₃)₃(NMe₂)", "note": "F* + Si(CH₃)₃(NMe₂) → NMe₂* + SiF(CH₃)₃. NMe₂ is dimethylamide. Its own record lists a doubt.", "r²SCAN+rVV10": -1.7, "HSE06-D3(BJ)": -1.46, "rev-vdW-DF2": -1.39, "RPBE": 0.16}], "agreement": {"margin": 0.03, "all methods but RPBE": {"on_each_member's_sign": {"agree": 2, "disagree": 0}, "on_each_pair's_order": {"agree": 1, "disagree": 0}}, "all methods": {"on_each_member's_sign": {"agree": 1, "disagree": 1}, "on_each_pair's_order": {"agree": 1, "disagree": 0}}, "HSE06-D3(BJ) against r²SCAN+rVV10": {"on_each_member's_sign": {"agree": 2, "disagree": 0}, "on_each_pair's_order": {"agree": 1, "disagree": 0}, "mean_difference": 0.315, "mean_absolute_difference_as_percent_of_the_mean_size": 13.6, "mean_absolute_difference_in_changes_between_members_as_percent_of_their_mean_size": 12.1}, "rev-vdW-DF2 against r²SCAN+rVV10": {"on_each_member's_sign": {"agree": 2, "disagree": 0}, "on_each_pair's_order": {"agree": 1, "disagree": 0}, "mean_difference": 0.42, "mean_absolute_difference_as_percent_of_the_mean_size": 18.1, "mean_absolute_difference_in_changes_between_members_as_percent_of_their_mean_size": 17.7}, "RPBE against r²SCAN+rVV10": {"on_each_member's_sign": {"agree": 1, "disagree": 1}, "on_each_pair's_order": {"agree": 1, "disagree": 0}, "mean_difference": 2.31, "mean_absolute_difference_as_percent_of_the_mean_size": 99.6, "mean_absolute_difference_in_changes_between_members_as_percent_of_their_mean_size": 72.6}}}, {"quantity": "the reaction energy, in eV", "methods_and_checks": ["A model of a step in thermal atomic layer etching. Materials and reagents are varied systematically, so this pair needn't be a known or workable etch. A star marks what is bound to the surface. Each gas is the one written molecule, though some would condense or form dimers, as those of Al and Ga do strongly. Plane-wave PAW DFT on slabs in the DFT code, with no zero-point terms. A learned potential proposed the structures, r²SCAN+rVV10 converged them, and any other method is a single point on those. This sort missed our check against the temperatures at which chlorosilanes begin to exchange Cl for F on fluoride powders, which tests only an order. Over 14 cases, the path's highest point over the free reagent in r²SCAN+rVV10 put 16 of 22 like pairs (73%) in the measured order, where the mark was 75% and chance gives 50%. No other reagent or sort of surface was tested. Si(CH₃)₄, which doesn't react, lay above SiCl₄ on 5 of the 5 fluorides that have both values, where the mark was 5 of 6. No single step's measured barrier was found. RPBE has no dispersion term, so can put a state that dispersion binds, as it does a large adsorbed molecule, far too high. The methods' agreement is therefore also counted without it. A search with twice the effort and another seed led DFT to a highest saddle or a product over 0.1 eV lower in 8 of 28 repeated cases (by up to 1.19 eV), and to another sort of outcome in 3. On bare oxides alone, it found a lower one in 4 of 7. "], "members": [{"member": "Ga(NMe₂)₃", "note": "F* + Ga(NMe₂)₃ → NMe₂* + GaF(NMe₂)₂. NMe₂ is dimethylamide. The surface after is in the lowest form that was found with the ligand on that atom, and not the path's own. Its own record lists a doubt.", "r²SCAN+rVV10": 0.23, "rev-vdW-DF2": 0.21, "RPBE": 0.88, "HSE06-D3(BJ)": 0.44, "ωB97M-V": 0.24}, {"member": "Si(CH₃)₃(NMe₂)", "note": "F* + Si(CH₃)₃(NMe₂) → NMe₂* + SiF(CH₃)₃. NMe₂ is dimethylamide. The surface after is in the lowest form that was found with the ligand on that atom, and not the path's own. r²SCAN+rVV10 chose that product, and in RPBE the path's own is lower. Its own record lists a doubt.", "r²SCAN+rVV10": -0.15, "rev-vdW-DF2": -0.12, "RPBE": 0.59, "HSE06-D3(BJ)": 0.1, "ωB97M-V": -0.11}], "agreement": {"margin": 0.03, "all methods but RPBE": {"on_each_member's_sign": {"agree": 1, "disagree": 1}, "on_each_pair's_order": {"agree": 1, "disagree": 0}}, "all methods": {"on_each_member's_sign": {"agree": 1, "disagree": 1}, "on_each_pair's_order": {"agree": 1, "disagree": 0}}, "rev-vdW-DF2 against r²SCAN+rVV10": {"on_each_member's_sign": {"agree": 2, "disagree": 0}, "on_each_pair's_order": {"agree": 1, "disagree": 0}, "mean_difference": 0.005, "mean_absolute_difference_as_percent_of_the_mean_size": 13.2, "mean_absolute_difference_in_changes_between_members_as_percent_of_their_mean_size": 13.2}, "HSE06-D3(BJ) against r²SCAN+rVV10": {"on_each_member's_sign": {"agree": 1, "disagree": 1}, "on_each_pair's_order": {"agree": 1, "disagree": 0}, "mean_difference": 0.23, "mean_absolute_difference_as_percent_of_the_mean_size": 121.1, "mean_absolute_difference_in_changes_between_members_as_percent_of_their_mean_size": 10.5}, "ωB97M-V against r²SCAN+rVV10": {"on_each_member's_sign": {"agree": 2, "disagree": 0}, "on_each_pair's_order": {"agree": 1, "disagree": 0}, "mean_difference": 0.025, "mean_absolute_difference_as_percent_of_the_mean_size": 13.2, "mean_absolute_difference_in_changes_between_members_as_percent_of_their_mean_size": 7.9}, "RPBE against r²SCAN+rVV10": {"on_each_member's_sign": {"agree": 1, "disagree": 1}, "on_each_pair's_order": {"agree": 1, "disagree": 0}, "mean_difference": 0.695, "mean_absolute_difference_as_percent_of_the_mean_size": 365.8, "mean_absolute_difference_in_changes_between_members_as_percent_of_their_mean_size": 23.7}}}]}